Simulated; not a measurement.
{"formula": "BaTi2F10", "space_group": "C2/c", "property": "point defect", "of": {"defect": "F vacancy", "site": ["F", "8f", 0.0814, 0.3607, 0.552]}, "method": {"name": "DD-RSH-CAM supercell at one k-point, with the atoms held where r²SCAN left them after a search in PBEsol, and corrected for its size", "program": "Our DFT code for the hybrid's energies, with VASP 6.6.1 for the search and the defect's orbitals, our DFT code for the band gap and the permittivities, and pydefect 0.10.1 for the correction", "known_error": "Seven anion vacancies' levels were 0.2 eV from measured ones on average. Those checks against measurement, and any on this hybrid's levels in the notes, took its energies from VASP, and weren't repeated with our DFT code's, which are used here."}, "notes": ["The remaining notes are on the crystal's structure and ground state.", "The gap of a halide in r²SCAN is typically 25 to 35% too narrow, by our tests."], "caution": "Some of these results are doubtful; see the notes after them.", "values": {"host_band_gap_eV": 9.82, "stable_charges": [1, 0], "further_charges_may_be_stable": true, "transition_levels": [{"charges": "+1/0", "above_valence_band_eV": 7.07, "below_conduction_band_eV": 2.76}]}, "structure": {"cell": {"a": 6.016, "b": 14.763, "c": 8.387, "beta": 107.08}, "sites": [["Ba", "4e", 0, 0.0763, 0.25], ["Ti", "8f", 0.1936, 0.343, 0.1061], ["F", "4e", 0, 0.294, 0.25], ["F", "4e", 0, 0.8026, 0.25], ["F", "8f", 0.0814, 0.3607, 0.552], ["F", "8f", 0.1621, 0.208, 0.0757], ["F", "8f", 0.1835, 0.059, 0.9854], ["F", "8f", 0.2258, 0.4294, 0.2674]], "relaxed_in": "r²SCAN", "starting_structure": "a guess, made by putting other elements into another crystal's structure, and relaxing or resizing it with learned potentials"}, "ground_state": {"method": "r²SCAN", "program": "our DFT code", "energy_above_hull_meV_per_atom": 32, "magnetic_order": "none"}, "notes_on_the_results": {"notes": ["Charges from +1 to −1 were calculated, in a supercell of 78 atoms whose images lie 10.9 Å apart. There, at one mean-value k-point, away from Γ, VASP relaxed six defect structures with PBEsol, and then, with r²SCAN, the best at each charge that the defect held. A relaxation stops, often at its first step in the second functional, once it is predicted to gain under 4 meV more in the first or 8 meV in the second, and that gain is counted. One that runs out of steps may have up to 50 meV left. The size correction (after Kumagai and Oba) uses a static permittivity of 9.0 to 12.4 by axis. Of three sites it is on the one that is lowest at a charge of +1, by 0.09 and 0.45 eV in PBEsol. Its other charges were started only there, and on another site its levels may differ. Of the six sites that F has, only three were calculated.", "VASP then ran DD-RSH-CAM on three of the defect's structures and on the perfect cell, with the atoms held. Those are the states that were stable in r²SCAN or might become so, and the hybrid hasn't tested any other charge. The valence-band top is the perfect cell's highest level, moved by r²SCAN's step from its k-point to the true top, and the gap of 9.8 eV is DD-RSH-CAM's by our DFT code. DD-RSH-CAM's share of exact exchange falls from 100% at short range to 38% at long range, which is the inverse of the crystal's electronic permittivity, and is half way between at 0.3 Å. Where a band edge is made of d levels whose shell isn't full, DD-RSH-CAM's gap can be far too wide: by 1 to 3 eV in the monoxides from MnO to NiO (Liu et al., 2020, J. Phys.: Condens. Matter 32, 015502). In our tests it is 0.7 eV too wide in TiO₂, whose shell is empty, and in LiCoO₂, whose cobalt has no moment, it is 6.5 eV where HSE06 gives 4.2. Our DFT code then ran each of VASP's DD-RSH-CAM supercells again, with its own PAW files, starting from VASP's spins, and sought no other spin. The hybrid's energies and forces, the potentials for its size corrections and the perfect cell's levels are all our DFT code's. VASP's runs give only the shapes and heights of the defect's orbitals, which decide whether a state counts, and the atoms' shares of the spin.", "As the Fermi level rises through the gap, the defect's charge goes from +1 to 0. (+1/0) lies 7.07 eV above the valence-band top and 2.76 eV below the conduction-band bottom. No negative state was found to be stable in the gap (but no starting structure put a second electron into the first one's distortion).", "Counting from the valence-band top, the study from r²SCAN's energies, in HSE06's gap of 6.2 eV, has (+1/0) at 4.35 eV. That puts (+1/0) 1.85 eV below HSE06's conduction-band bottom. That study's energy at a charge of 0 isn't plain r²SCAN's, whose self-interaction tends to spread a carrier. The trapped electron's energy is taken from its orbital, as calculated in the same structure without that carrier.", "At a charge of +1, one F atom nearby moves 2.8 Å, into the empty site (so that the vacancy is then on that atom's site), and then has 1 Ti at 1.81 Å. At a charge of 0, with one unpaired electron and 97% of the atoms' spin on one Ti, one F atom nearby moves 2.9 Å, into the empty site (so that the vacancy is then on that atom's site), and then has 1 Ti at 1.87 Å and 1 Ba at 2.59 Å, while one other F atom moves 1.7 Å.", "At a charge of +1, DD-RSH-CAM leaves a force of 1.5 eV/Å, net of any in the perfect cell, on an atom, so that state might gain up to some tenths of an eV by relaxing. With self-interaction taken out, the study in r²SCAN traps an electron 1.85 eV from the conduction-band bottom, at a charge of 0. Methods can differ by half an eV or more on such a carrier, even on one structure.", "At a charge of +1 and 0 the vacancy has moved from the site that is named to a neighbouring one, which may be of another kind. Only the nearest neighbours are listed, so longer bonds may be left out."]}, "run_times": {"this_property": ["Our DFT code, r²SCAN DFPT permittivity and Born charges with their ground state (26 atoms, 40 k-points, further k-points of its own for the field's response): 17 s on 16 vCPUs (AMD EPYC).", "Our DFT code, RPA@r²SCAN dielectric matrix at one q-point with its ground state (26 atoms, 3 k-points, 1,485 empty bands, 150 eV screening cutoff): 27 s on 16 vCPUs (AMD EPYC).", "Our DFT code, DD-RSH-CAM single point (26 atoms, 20 k-points): 92 s on 16 vCPUs (Intel Xeon).", "Our DFT code, DD-RSH-CAM's screened stand-in single point with band energies (26 atoms, 20 k-points, bands at 2 k-points): 64 s on 16 vCPUs (AMD EPYC).", "Our DFT code, r²SCAN single point (26 atoms, 40 k-points): 16 s on 4 vCPUs (Intel Xeon).", "Our DFT code, HSE06 single point with band energies (26 atoms, 20 k-points, bands at 2 k-points): 2.2 min on 16 vCPUs (Intel Xeon).", "Our DFT code, r²SCAN single point with band energies (26 atoms, 60 k-points, bands at 4 k-points): 6 s on 16 vCPUs (AMD EPYC).", "Our DFT code, r²SCAN DFPT Γ-point phonons, permittivity and Born charges with their ground state (26 atoms, 40 k-points, further k-points of its own for the field's response): 66 s on 16 vCPUs (AMD EPYC).", "pydefect, finite-size charge corrections, 13 runs: 1 to 3 s each on 4 vCPUs, summing to 27 s.", "Our DFT code, DD-RSH-CAM single point of a supercell, 4 runs (1 k-point): from 2.2 min (77 atoms) to 20 min (77 atoms, spin-polarised) on 4 vCPUs (Intel Xeon), summing to 44 min.", "Its runs, timed or not, include those on the perfect crystal, and the semilocal search for the defect's structures."]}}